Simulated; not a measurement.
{"formula": "Na2TlTaO4", "space_group": "I-42m", "property": "effective masses", "method": {"name": "r²SCAN without spin–orbit coupling or phonons, as the bare bands' conductivity masses, averaged over each edge's carriers at 300 K", "program": "The DFT code and BoltzTraP2 26.3.1", "known_error": "Without spin–orbit coupling, masses in compounds of Tl, Pb, Bi, Po or At can be far off, and in our tests on two lead chalcogenides were about four times the measured ones or more."}, "notes": ["A carrier's mass is the harmonic mean over directions.", "The distance to the next band is the least at one k-point, among the states within 0.1 eV of the edge.", "Spin–orbit coupling on its heavy atoms can change the masses markedly.", "Coordinates of k are in the reciprocal axes of the conventional cell.", "The remaining notes are on the crystal's structure and ground state.", "In a wide-gap oxide of Ti, V, Nb, Ta, Mo or W, the gap in r²SCAN is typically 0 to 15% below the measured edge of absorption, by our tests.", "With spin–orbit coupling a gap in r²SCAN is usually too narrow, so it needn't be nearer the real one than the gap without."], "values": {"electron_mass_mₑ": 0.67, "electron_masses_by_direction_mₑ": {"in the ab plane": 0.58, "along c": 0.94}, "electron_density_of_states_mass_mₑ": 1.7, "effective_density_of_conduction_states_at_300_K_per_cm3": 5.7e+19, "conduction_bottom_at": "zone-boundary point k = (0.5, 0, 0.5)", "distance_to_the_next_conduction_band_eV": 1.27, "hole_mass_mₑ": 2.5, "hole_masses_by_direction_mₑ": {"in the ab plane": 3.3, "along c": 1.7}, "hole_density_of_states_mass_mₑ": 7.9, "effective_density_of_valence_states_at_300_K_per_cm3": 5.6e+20, "valence_top_at": "zone-boundary point k = (0.5, 0.5, 0.5)", "distance_to_the_next_valence_band_eV": 0.76}, "structure": {"cell": {"a": 5.882, "c": 7.652}, "sites": [["Na", "4d", 0, 0.5, 0.25], ["Tl", "2a", 0, 0, 0], ["Ta", "2b", 0, 0, 0.5], ["O", "8i", 0.1832, 0.1832, 0.3611]], "relaxed_in": "r²SCAN", "starting_structure": "a calculated one from the Alexandria database"}, "ground_state": {"method": "r²SCAN", "program": "dft", "energy_above_hull_meV_per_atom": 83, "magnetic_order": "none"}, "run_times": {"this_property": ["r²SCAN single point with band energies, 2 runs (8 atoms, 75 k-points): 7 s (bands at 16 k-points) and 10 s (bands at 46 k-points) on 4 vCPUs (Intel Xeon).", "r²SCAN single point with band energies, 4 runs (8 atoms, 75 k-points): from 10 s (bands at 259 k-points) to 12 s (bands at 320 k-points) on 16 vCPUs (Intel Xeon), summing to 45 s.", "BoltzTraP2, band interpolation and Boltzmann transport (8 atoms, 2 bands, 515 irreducible k-points): 16 s on 4 vCPUs (AMD EPYC).", "Together these used 14 vCPU-minutes."]}}